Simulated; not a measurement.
{"step": "SiCl4* → SiCl3* + Cl*", "covered_by": "iPr-amd*, 2 in the cell, or 1.3 a nm²", "abbreviations": {"iPr-amd": "N,N'-diisopropylacetamidinate, C8H17N2"}, "face": "CoSi(100)", "about": "Part of a network of reactions for the thermal atomic layer deposition of CoSi on itself. The slab was cut from the crystal at rev-vdW-DF2's lattice (a = 4.419 Å), and is 7.5 Å thick, with its lowest 50% of atoms held and Co and Si outermost. In rev-vdW-DF2 it had the lowest surface energy, by only 1 to 3%, of 29 endings of 6 low-index faces that aren't polar, each in its smallest cell, at chemical potentials midway between those of the film's equilibria with its two neighbouring solids. In rev-vdW-DF2's tests of this slab with Cl, CO and an adatom, a finer k-mesh than the energies' moved an energy of adsorption by up to 0.008 eV (0.5%), a wider cell (where the site was the same) by 0.005 eV (0.3%), and more held layers by 0.01 eV (0.7%), where the percentages are of those energies' mean size. The clean slab has no moment in rev-vdW-DF2, but r²SCAN+rVV10 has a magnetic state that is 20 meV an atom lower, which isn't used.", "method": "Plane-wave PAW DFT in our DFT code. rev-vdW-DF2 made the structures and vibrations, from starts that learned potentials proposed, and r²SCAN+rVV10, optB88-vdW and RPBE are single points on those structures. optB88-vdW is close kin to rev-vdW-DF2, so their agreement shows little. RPBE has no dispersion, so it binds large fragments too weakly, to the slab and to each other. A star marks what is adsorbed. Energies are electronic, with no zero-point energy unless they say so. PET-MAD ran with D3 dispersion. The slab is Co64Si64, with its lowest 64 atoms held, in a cell of 1.56 nm² by 25 Å, with a dipole correction. Its k-mesh is 2×2 shifted for structures and 2×2 shifted for energies, which are extrapolated from a Gaussian smearing of 0.2 eV. Each energy had a search for lower electronic states. rev-vdW-DF2's also tested for a magnet, and the other methods have spin only where it found one. In a bond or a structure the slab's atoms are marked (s) and the layer's (l), and z is from the slab's highest atom under the layer alone. Atoms count as bonded within 1.22 times the sum of their covalent radii plus 0.1 Å, and hollows of different stacking aren't told apart. Wavenumbers are with the slab held still, so by the reduced mass the stretch of a bond to one of its atoms is too low, by up to about half where that atom is much the lighter. The layer is held still too, so the stretch of a heavy atom's bond to one of its light atoms can be several times too low. The layer's copies are spectators, and whatever the equation names is added to them. Every structure has that same count, which stay whole on the slab but are arranged anew, and its energy is taken against the layer alone, as its own search arranged it, which needn't be the lowest way. What is added can squeeze the spectators into the rest of a small cell, which can cost more than on a wide face at this coverage. Only a metal atom that is added, bare or in a complex, may bond to spectators, and not if one of its ligands is their like. Any other bond to one counts as another species, and so as another step. Whether such a layer would form, or last at a process's temperature, isn't tested here. Each reactant and product is at its lowest found, in a cell of its own with the whole layer. But SiCl4* was sought by landing the free molecule, so a lower form may lie behind a barrier. A path may pass through such a form, and the values still count from the given one.", "the_layer_alone_in_rev-vdW-DF2": {"copies_by_their_bonds": {"N to 1 Co; N to 1 Si": 2}}, "search": "The learned potential PET-MAD began 18 scans and 40 guesses with the bonds half made, tried tops in 80 further arrangements of the spectators, and refined the lowest. DFT tried 3 of its lowest paths, and a lower one may exist. Moves between sites, of the spectators too, are taken to be faster than the step.", "known_errors": ["Against 15 barriers of small molecules on Ru, Rh, Ir and NiAl, derived from measurements (three are those of functionals that match molecular beams, one of them RPBE), the mean absolute error was 0.41 eV (46% of the mean size) in rev-vdW-DF2, 0.50 (55%) in r²SCAN+rVV10, 0.35 (39%) in optB88-vdW and 0.16 (18%) in RPBE. On average rev-vdW-DF2 put the 7 from the gas 0.56 eV (77%) too low, the 5 splittings on the surface 0.29 eV (31%) too low and the 3 recombinations 0.28 eV (22%) too high. In rev-vdW-DF2, 29 differences between them of over 0.2 eV (0.87 on average) were 58% off, and 86% had the right sign. So rev-vdW-DF2 missed our pass mark (0.2 eV and 25%, with differences under 50% off and 85% right in sign). RPBE met it. Trends between faces are barely tested. No measured case had a halogen, a precursor or a large ligand, or was on Mo or a silicide.", "That check is of clean faces. Among spectators only two values were checked, water's binding among O on Ru and CO's barrier to burning among O on Rh (with 0.44 of a layer, against the measured 0.5), and the mean absolute error was 0.18 eV (20% of the mean size) in rev-vdW-DF2, 0.33 (37%) in r²SCAN+rVV10, 0.18 (21%) in optB88-vdW and 0.27 (30%) in RPBE. These are too few for a pass.", "A lower arrangement may exist. A fragment that is no step's reactant has seldom had such a start.", "Of 161 random states and tops on covered faces, a search twice as long from another seed found one lower by over 0.1 eV for 29 (18%), by 1.12 eV at most, and only a higher one for 25. It found one for 1 of the 2 that had none.", "In 14 random cases with no spin in the narrower cells, VASP's r²SCAN+rVV10 gave the saddles' heights over their two ends within 0.008 eV of this program's on average (1.0% of their mean size), and 0.04 eV at worst."], "outcome": "The top is a saddle that was converged on DFT's forces, with a negative curvature along its mode. DFT relaxations from its two sides gave the structures before and after it. Those could stop at 0.05 eV/Å, so either may be a shelf and no true minimum. It's the highest point of a path of several stages, not all of which DFT followed. The reactants are still whole on both sides of this saddle, so it only changes how they're bound. A further search went on from there towards the products, and its top lies 0.86 eV lower in rev-vdW-DF2.", "top_above_the_reactants_eV": {"covered": {"rev-vdW-DF2": 0.48, "r²SCAN+rVV10": 0.56, "optB88-vdW": 0.51, "RPBE": 0.76, "range": "0.28 eV, 48% of their mean size (0.08 eV without RPBE)"}, "clean": {"rev-vdW-DF2": 0.52, "r²SCAN+rVV10": 0.64, "optB88-vdW": 0.57, "RPBE": 0.82}}, "top_above_the_free_molecule_eV": {"covered": {"rev-vdW-DF2": 0.01, "r²SCAN+rVV10": -0.03, "optB88-vdW": -0.15, "RPBE": 1.99, "range": "2.14 eV, 393% of their mean size (0.16 eV without RPBE)", "signs": "differ, but only by RPBE's"}, "clean": {"rev-vdW-DF2": -0.11, "r²SCAN+rVV10": -0.1, "optB88-vdW": -0.15, "RPBE": 1.08}}, "rise_of_the_top_from_the_clean_face_eV": {"rev-vdW-DF2": 0.12, "r²SCAN+rVV10": 0.07, "optB88-vdW": -0.01, "RPBE": 0.91, "range": "0.92 eV, 332% of their mean size (0.13 eV without RPBE)", "signs": "too near zero to tell"}, "rates": {"about": "By transition-state theory, at kT/h over the highest in free energy of the top and the two sides, with no tunnelling, diffusion or count of equivalent paths. Where two fragments meet, a constant is per site, and is to be multiplied by both coverages. The adsorbate's atoms vibrate harmonically on a rigid slab, with imaginary modes and those under 50 cm⁻¹ raised to that, which understates the entropy of what is loosely bound. They leave out the layer's own vibrations and the entropy of its arrangements. The products apart have no energy here, so no rise to them is counted.", "°C": [200, 300, 400], "forward": {"rev-vdW-DF2_zero_point_change_to_the_top_eV": -0.02, "rev-vdW-DF2_prefactor_over_the_top_at_300_°C_per_s": "2.0e+12", "log10_rate_constant_per_s": {"rev-vdW-DF2": [7.4, 8.3, 8.9], "r²SCAN+rVV10": [6.5, 7.6, 8.3], "optB88-vdW": [7.1, 8.0, 8.7], "RPBE": [4.4, 5.8, 6.8], "range": [3.0, 2.5, 2.1], "range_without_RPBE": [0.9, 0.7, 0.6]}}, "from_the_gas": {"about": "Of an ideal gas that is trapped at every collision, and then either leaves or takes this step, on 15 sites a nm². It assumes a free way to where the path begins, which may be a ready hole in the layer, so the real chance may be orders of magnitude lower.", "collisions_per_site_and_s_at_10_Pa": [6200.0, 5600.0, 5200.0], "log10_chance_per_collision_if_the_way_in_is_free": {"rev-vdW-DF2": [-4.3, -4.1, -4.0], "r²SCAN+rVV10": [-3.9, -3.8, -3.7], "optB88-vdW": [-2.6, -2.7, -2.8], "RPBE": [-25.4, -21.6, -18.8], "range": [22.8, 18.9, 16.0], "range_without_RPBE": [1.7, 1.4, 1.2]}}}, "in_rev-vdW-DF2": {"apart": {"SiCl4*": "Cl to 1 Co", "Cl*": "Cl to 1 Co and 1 Si"}, "along_the_path": {"before": {"eV_against_the_top_on_the_structures_mesh": -0.47, "parting_Si2–Cl5_Å": 2.07, "bonded": "Cl to 1 Co"}, "top": {"eV_against_the_top_on_the_structures_mesh": 0.0, "parting_Si2–Cl5_Å": 2.13, "bonded": "Si to 1 Co; Cl to 1 Co"}, "after": {"eV_against_the_top_on_the_structures_mesh": -0.92, "parting_Si2–Cl5_Å": 2.36, "bonded": "Cl to 1 Co (×2); Si to 1 Co"}}, "at_the_top": {"bonds_to_the_slab_Å": {"Si2–Co(s)": [2.87], "Cl5–Co(s)": [2.35]}, "own_bonds_Å": {"Cl1–Si2": 2.08, "Si2–Cl3": 2.12, "Si2–Cl4": 2.08, "Si2–Cl5": 2.13}, "bader_charge_e": -0.34, "bader_charges_e": {"Cl1": -0.72, "Si2": 2.53, "Cl3": -0.73, "Cl4": -0.73, "Cl5": -0.69}, "work_function_eV": {"the_layer_alone": 3.44, "with_it": 3.87}, "wavenumbers_cm-1": "99i 31 47 53 91 104 117 149 170 206 238 314 417 508 521", "to_the_nearest_spectators_Å": ["Cl4–H(l) 2.77", "Cl5–C(l) 3.27"], "structure_Å": "Cl1 0.00 0.00 2.64; Si2 2.01 -0.57 2.66; Cl3 2.32 -0.30 4.75; Cl4 2.19 -2.64 2.58; Cl5 3.72 0.58 2.15; Co(s) 2.82 0.19 0.02; H(l) 4.88 -2.52 3.21; C(l) 4.65 3.69 2.55"}}, "notes": ["Some of the clean face's values are from a cell of another width.", "In RPBE the reactant lies above the free molecule at this structure, so barriers and rates from that state mean little there."], "doubts": ["The barrier to getting through the layer from the gas has no estimate here, and may be what limits this step."], "run_times": ["a search for a fragment's layers with the learned potential PET-MAD (236 atoms): 4,004 s on 16 vCPUs (AMD EPYC).", "anneals by molecular dynamics, and relaxations with a learned potential, and not DFT (182 atoms): 47 s on one shared H100.", "relaxations with a learned potential, and not DFT (182 atoms): 3 s on one shared H100.", "rev-vdW-DF2 relaxation of a slab in our DFT code, 4 runs (182 atoms): 355 to 525 s each on 16 vCPUs (AMD EPYC).", "rev-vdW-DF2 single point on a slab in our DFT code, with a search for lower electronic states, 3 runs (182 to 187 atoms): 168 to 2,221 s each on 16 vCPUs (AMD EPYC, Intel Xeon).", "a search for a fragment's poses with the learned potential PET-MAD (133 atoms): 698 s on 16 vCPUs (AMD EPYC).", "a search for a step's saddles with the learned potential PET-MAD, 3 runs (133 to 187 atoms): 2,093 to 7,955 s each on 16 vCPUs (AMD EPYC).", "a search for a fragment's poses among spectators with the learned potential PET-MAD (187 atoms): 1,680 s on 16 vCPUs (Intel Xeon).", "rev-vdW-DF2 search for a saddle and its ends in our DFT code, with the learned potential PET-MAD choosing the steps, 2 runs (187 atoms): 1,080 to 4,945 s each on 16 vCPUs (AMD EPYC, Intel Xeon).", "r²SCAN+rVV10 single point on a slab in our DFT code, with a search for lower electronic states, 2 runs (182 to 187 atoms): 393 to 472 s each on 16 vCPUs (AMD EPYC, Intel Xeon).", "optB88-vdW single point on a slab in our DFT code, with a search for lower electronic states, 2 runs (182 to 187 atoms): 71 to 120 s each on 16 vCPUs (AMD EPYC, Intel Xeon).", "RPBE single point on a slab in our DFT code, with a search for lower electronic states, 2 runs (182 to 187 atoms): 44 to 48 s each on 16 vCPUs (AMD EPYC).", "rev-vdW-DF2 force constants of an adsorbate by finite differences in our DFT code (187 atoms): 799 s on 16 vCPUs (AMD EPYC)."]}